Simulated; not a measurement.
{"formula": "GdNi2", "space_group": "Fd-3m", "property": "plasma frequency and Fermi velocity", "method": {"name": "r²SCAN", "program": "The DFT code and BoltzTraP2 26.3.1", "known_error": "In our tests on 28 metals, its plasma frequencies missed the measured ones by 13% in the median and were mostly too high, most of all in the magnets Fe and FeSn, at 1.7 and 2.6 times the measured."}, "notes": ["BoltzTraP2 interpolated the bands from 511 irreducible k-points. The sums over the Fermi surface are at 300 K, without spin–orbit coupling. The plasma frequency is Drude's, unscreened. All electrons are taken to have one mean free path λ, which isn't calculated. Correlations that make electrons heavier are left out.", "These are the figures of the magnetic order that is given, and can change much with that order.", "The remaining notes are on the crystal's structure and ground state.", "r²SCAN can choose the wrong magnetic order in a metal."], "values": {"plasma_frequency_eV": 3.1, "rms_fermi_velocity_1e5_m_per_s": 3.86, "resistivity_times_mean_free_path_1e-16_ohm_m2": 20.5, "spin_polarisation_of_current_percent": 7}, "structure": {"origin_choice": 2, "cell": {"a": 7.146}, "sites": [["Gd", "8a", 0.125, 0.125, 0.125], ["Ni", "16d", 0.5, 0.5, 0.5]], "relaxed_in": "r²SCAN", "starting_structure": "a calculated one from the Materials Project"}, "ground_state": {"method": "r²SCAN", "program": "dft", "energy_above_hull_meV_per_atom": 0, "magnetic_order": "ferromagnetic"}, "notes_on_the_results": {"notes": ["The mean plasma frequency is 2.26 eV for the majority spin and 2.12 eV for the minority spin, which add in squares. In these sums the two spins have 0.22 and 0.16 states per eV and atom, with root-mean-square velocities of 3.68 and 4.09 × 10⁵ m/s. With one relaxation time, the current's spin polarisation is 7%, in favour of the majority spin."]}, "run_times": {"this_property": ["r²SCAN single point with band energies, 2 runs (6 atoms, 1,024 k-points, spin-polarised): 23 s (bands at 35 k-points) and 29 s (bands at 84 k-points) on 4 vCPUs (AMD EPYC).", "r²SCAN single point with band energies, 6 runs (6 atoms, 1,024 k-points, spin-polarised): from 9 s (bands at 255 k-points) to 18 s (bands at 320 k-points) on 16 vCPUs (AMD EPYC), summing to 80 s.", "BoltzTraP2, band interpolation and Boltzmann transport, 4 runs (6 atoms, 14 bands): from 6 s (35 irreducible k-points) to 13 s (511 irreducible k-points) on 4 vCPUs (Intel Xeon), summing to 32 s.", "Together these used 27 vCPU-minutes."]}}